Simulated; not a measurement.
{"formula": "Mg2ScNbO6", "space_group": "R3", "property": "spin–orbit splittings at the band edges", "method": {"name": "r²SCAN with spin–orbit coupling", "program": "dft", "known_error": "In our tests on 11 semiconductors with no atom heavier than tellurium, r²SCAN's split-off energies were typically 5% under the measured ones (in Carrier and Wei, arXiv:cond-mat/0403409), while its gaps are usually too narrow, and its spin splittings have had only one test against measurement (Sakano et al., arXiv:1205.3005)."}, "notes": ["The bands, and so the gap, were made self-consistent with spin–orbit coupling, with no atom moved.", "Coordinates of k are in the reciprocal axes of the conventional cell.", "The remaining notes are on the crystal's structure and ground state.", "In a wide-gap oxide of Ti, V, Nb, Ta, Mo or W, the gap in r²SCAN is typically 0 to 15% below the measured edge of absorption, by our tests."], "structure": {"cell": {"a": 5.201, "c": 14.048}, "sites": [["Mg", "3a", 0, 0, 0], ["Mg", "3a", 0, 0, 0.4969], ["Sc", "3a", 0, 0, 0.7118], ["Nb", "3a", 0, 0, 0.2074], ["O", "9b", 0.0324, 0.3447, 0.2696], ["O", "9b", 0.0401, 0.6702, 0.7735]], "relaxed_in": "r²SCAN", "starting_structure": "a calculated one from the Alexandria database"}, "values": {"r²SCAN_gap_without_the_coupling_eV": 4.28, "r²SCAN_gap_with_the_coupling_eV": 4.23, "valence_top_at": "near k = (0, 0, 0.62)", "conduction_bottom_at": "near k = (0.42, 0.22, 0.02)", "valence_spin_splitting_meV": 25, "conduction_spin_splitting_meV": 58}, "ground_state": {"method": "r²SCAN", "program": "dft", "energy_above_hull_meV_per_atom": 21, "magnetic_order": "none"}, "notes_on_the_results": {"notes": ["Without the coupling, neither edge is a threefold level that lies clear of the other bands, so no split-off energy is given.", "Spins at the valence edge: the band's two branches lie 25 meV apart, with their spins along [0 0 1]. The edge is a valley away from the k-points at which time reversal makes them meet, so it has no linear coefficient. Of such points the band comes nearest to the edge at Γ, 89 meV lower, near which its branches part by 2αk, with α of 0.56 eV Å along [0 0 1] and next to nothing across it.", "Spins at the conduction edge: the band's two branches lie 58 meV apart. The edge is a valley away from the k-points at which time reversal makes them meet, so it has no linear coefficient. Of such points the band comes nearest to the edge at the zone-boundary point k = (0.5, 0, 0.5), 79 meV higher, near which its branches part by 2αk, with α of 0.60 eV Å roughly along [3 1 −1] and next to nothing across it."]}, "run_times": {"this_property": ["r²SCAN+SOC single point with band energies (10 atoms, 98 k-points, with a search for the band edges over many further k-points): 12 s on 16 vCPUs (AMD EPYC)."]}}